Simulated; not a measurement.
{"step": "C• + H₂O → C–OH + H", "site": "a dangling bond on C, backed by three C", "place": "0.7 Å into the diamond from interface 1, diamond(111) under SiO₂", "stack": "SiO₂ on diamond(111)", "series": ["a molecule that passivates one dangling bond and frees an H atom (at H202, a dangling bond on C, backed by three C) in a stack of SiO₂ on diamond(111), by the molecule"], "model": "The clean cell has 294 atoms and is 10.1 × 11.0 Å in the plane. It repeats 10 Å of diamond and 10 Å of amorphous SiO₂, with no vacuum. In the plane the diamond has r²SCAN's lattice constant (a = 3.560 Å). The film is one small, fully bonded network of about 2.2 g/cm³, which stands in for the glass. Each face has 18 C–O bonds to the film. In r²SCAN the oxide's conduction band lies under the diamond's. The cell is one of 48 networks that were annealed by switching bonds under a model of springs, with four H atoms on chosen sorts of site. The learned potential PET-MAD relaxed the lowest, and r²SCAN chose among eight for a low energy, a clean gap, a small field in the channel and a usual density. The cell was aged until 47 anneals and pushes with PET-MAD proposed nothing that r²SCAN put 0.01 eV lower. r²SCAN then relaxed its atoms and its period. A real interface has many local structures, and this is only one.", "method": "Plane-wave PAW DFT in our DFT code, with waves that fade out about a cutoff of 510 eV and end at 561, the one k-point (¼, ¼, ¼) and 0.01 eV of Gaussian smearing. A model of springs sketched routes for this step, with its possible partners and the sides from which they meet. A learned potential followed those, and proposed 4 routes. The meta-GGA r²SCAN took a single point at each one's top, and relaxed the ends of each, with all atoms free in a fixed lattice. It ran a climbing-image nudged elastic band of five inner images on 4 of them, and the one with about the lowest top is given, with a preference for the named bonds and for low ends. The screened hybrid HSE06 then relaxed that route's ends and band again. The values in the double range-separated hybrid HISS and the long-range corrected hybrid LC-ωPBE are single points on HSE06's structures. The values in r²SCAN+rVV10 and the GGA RPBE are single points on r²SCAN's structures. The periodic images of each stage's fitted dipole are removed by this study's own model of layered dielectrics. Every functional's start, top and end were solved with a search for lower electronic states. This is one step at one site of one model, and another mechanism can be lower. The energies have no vibrations, tunnelling or temperature.", "known_errors": "Against 10 measured activation energies of H₂'s reaction with dangling bonds and of the H's loss, with zero-point terms, HSE06 was 0.35 eV off on average (16% of their size). That missed our marks, but beat predicting no change between like cases. The others' mean misses were: HISS 0.36 eV (17%), r²SCAN 0.39 eV (18%). At the Si and Ge of a channel, its barriers counted from H₂ in the gas were on average 0.33 eV too low (21%), and its energies to free an H atom 0.48 eV too high (18%). Some of the measured barriers count from H₂ dissolved in the oxide, which could move that first error by 0.1 eV (6%) either way. Those are all in Si, SiGe, SiC or SiO₂, and no other material's, passivant's or step's energy was checked. In 162 cases drawn at random, a wider search from another seed found a top over 0.1 eV lower in r²SCAN for 11, by up to 1.05 eV (65% of its barrier). In 124 cases, VASP's r²SCAN barrier on the same structures differed by 0.01 eV on average (0.9%). A site alone was relaxed once from the clean stack's structure, with no search for lower forms. ", "notes": ["In r²SCAN the program warned that an end may lie above its minimum, which would make the barrier from it too low."], "conventions": "The reaction energy is the end's less the start's. Each is this route's own local minimum, with the reactants or the products side by side, and their lowest form can lie well under it. Atoms keep their numbers in the clean stack, but for added ones and the site's own H, which follow those, and z runs across the layers. Each near atom is given in one periodic image, so a bond may cross the cell's edge. An IAO charge is an atom's charge in our DFT code's intrinsic atomic orbitals.", "bonds_in_HSE06": {"broken": ["O295–H297"], "formed": ["C193–O295"]}, "barrier_eV": {"HSE06": 3.3, "HISS": 3.48, "LC-ωPBE": 3.48, "r²SCAN": 3.23, "r²SCAN+rVV10": 3.17, "RPBE": 3.39}, "reverse_barrier_eV": {"HSE06": 0.83, "HISS": 1.04, "LC-ωPBE": 1.1, "r²SCAN": 0.65, "r²SCAN+rVV10": 0.64, "RPBE": 0.58}, "reaction_energy_eV": {"HSE06": 2.47, "HISS": 2.44, "LC-ωPBE": 2.39, "r²SCAN": 2.58, "r²SCAN+rVV10": 2.53, "RPBE": 2.81}, "eV over the neutral dangling bond alone and H₂O in the gas": {"start": {"HSE06": 0.0, "HISS": -0.06, "LC-ωPBE": -0.02, "r²SCAN": -0.27, "r²SCAN+rVV10": -0.52, "RPBE": 0.39}, "top": {"HSE06": 3.3, "HISS": 3.42, "LC-ωPBE": 3.47, "r²SCAN": 2.96, "r²SCAN+rVV10": 2.65, "RPBE": 3.78}, "end": {"HSE06": 2.47, "HISS": 2.38, "LC-ωPBE": 2.37, "r²SCAN": 2.31, "r²SCAN+rVV10": 2.0, "RPBE": 3.19}}, "agreement_of_the_functionals": {"spread_of_the_barrier": "0.31 eV, or 9% of HSE06's barrier", "all_give_the_reaction_energy_one_sign": true}, "paths": {"HSE06": {"distance_along_it_angstrom": [0.0, 1.21, 3.21, 4.55, 5.66, 7.56, 8.85], "uncorrected_energy_eV": [0.0, 0.12, 0.04, 0.07, 0.13, 3.3, 2.47], "lengths_angstrom": {"C193–O295": [3.44, 3.36, 3.41, 3.44, 3.18, 1.63, 1.38], "O295–H297": [0.96, 0.96, 0.96, 0.96, 0.96, 1.26, 2.49]}}, "r²SCAN": {"distance_along_it_angstrom": [0.0, 1.0, 2.09, 3.6, 4.84, 5.87, 7.05], "uncorrected_energy_eV": [0.0, 0.06, 0.07, 0.03, 0.64, 3.24, 2.58], "lengths_angstrom": {"C193–O295": [3.42, 3.35, 3.39, 3.35, 2.64, 1.64, 1.39], "O295–H297": [0.96, 0.96, 0.96, 0.96, 0.95, 1.31, 2.45]}}}, "hydrogen's_vibrations_in_r²SCAN": {"moving_atoms_with_all_others_held": ["H297"], "harmonic_modes_per_cm": {"start": [281, 1115, 3727], "top": ["642i", 264, 818], "end": [224, 274, 423]}, "zero_point_energy_to_add_eV": {"barrier": {"H": -0.25, "D": -0.177}, "reverse_barrier": {"H": 0.01, "D": 0.007}, "reaction_energy": {"H": -0.26, "D": -0.184}}}, "rates": {"about": "Estimates as (kT/h) exp(−barrier/kT), with any zero-point term above, and with no entropy or tunnelling. They are for atoms that already lie as at that end, so the supply of a reactant isn't in them. A barrier under 0.15 eV has none, nor has a path with no top between its ends, or an end that is held or that lies over a dip. The isotope ratio is from the harmonic partition functions of the modes above. An error of 0.1 eV is a factor of 18 at 125 °C, and of 6 at 400 °C.", "forward at 125 °C": {"log10_per_second": {"HSE06": -25.7, "HISS": -28.0, "LC-ωPBE": -28.0, "r²SCAN": -24.8, "r²SCAN+rVV10": -24.0, "RPBE": -26.8}, "spread_in_decades": 4.0, "rate_over_that_with_D_for_every_moving_H": 8.1}, "forward at 400 °C": {"log10_per_second": {"HSE06": -9.7, "HISS": -11.0, "LC-ωPBE": -11.0, "r²SCAN": -9.2, "r²SCAN+rVV10": -8.7, "RPBE": -10.4}, "spread_in_decades": 2.3, "rate_over_that_with_D_for_every_moving_H": 3.4}, "reverse at 125 °C": {"log10_per_second": {"HSE06": 2.3, "HISS": -0.4, "LC-ωPBE": -1.1, "r²SCAN": 4.6, "r²SCAN+rVV10": 4.7, "RPBE": 5.5}, "spread_in_decades": 6.6, "rate_over_that_with_D_for_every_moving_H": 1.3}, "reverse at 400 °C": {"log10_per_second": {"HSE06": 6.9, "HISS": 5.3, "LC-ωPBE": 4.8, "r²SCAN": 8.2, "r²SCAN+rVV10": 8.3, "RPBE": 8.7}, "spread_in_decades": 3.9, "rate_over_that_with_D_for_every_moving_H": 1.4}}, "electrons_in_HSE06": {"gap of diamond, eV": 5.29, "start": {"iao_charges": {"O295": -0.76, "H296": 0.38, "H297": 0.39, "C193": -0.01}, "hirshfeld_spins": {"C193": 0.59}, "localised orbitals over the valence edge of diamond": [{"eV": -0.32, "spin": "up", "filling": 1.0, "largest_shares": {"C193": 0.37}}, {"eV": 2.99, "spin": "down", "filling": 0.0, "largest_shares": {"C193": 0.54}}]}, "top": {"iao_charges": {"O295": -0.56, "H296": 0.37, "H297": 0.05, "C193": 0.13}, "hirshfeld_spins": {"H297": 0.38, "C193": 0.2, "O295": 0.12}, "localised orbitals over the valence edge of diamond": [{"eV": 1.81, "spin": "up", "filling": 1.0, "largest_shares": {"H297": 0.46, "C193": 0.19, "O295": 0.12}}, {"eV": 4.27, "spin": "down", "filling": 0.0, "largest_shares": {"H297": 0.24, "C193": 0.12, "O295": 0.05}}]}, "end": {"iao_charges": {"O295": -0.56, "H296": 0.36, "H297": 0.01, "C193": 0.22}, "hirshfeld_spins": {"H297": 0.79}, "localised orbitals over the valence edge of diamond": [{"eV": -2.32, "spin": "up", "filling": 1.0, "largest_shares": {"H297": 0.37}}, {"eV": 3.93, "spin": "down", "filling": 0.0, "largest_shares": {"H297": 0.51}}]}}, "ends_in_HSE06": {"start": [{"atom": "O295", "bonds_angstrom": {"H297": 0.958, "H296": 0.963}, "bond_angles_degrees": [105.3]}, {"atom": "H296", "bonds_angstrom": {"O295": 0.963}}, {"atom": "H297", "bonds_angstrom": {"O295": 0.958}}, {"atom": "C193", "bonds_angstrom": {"C174": 1.493, "C172": 1.495, "C176": 1.496}, "bond_angles_degrees": [113.6, 113.9, 114.0]}], "end": [{"atom": "O295", "bonds_angstrom": {"H296": 0.964, "C193": 1.385}, "bond_angles_degrees": [106.2]}, {"atom": "H296", "bonds_angstrom": {"O295": 0.964}}, {"atom": "H297", "bonds_angstrom": {}}, {"atom": "C193", "bonds_angstrom": {"O295": 1.385, "C174": 1.536, "C176": 1.545, "C172": 1.547}, "bond_angles_degrees": [108.2, 109.0, 109.2, 109.4, 110.2, 110.9]}]}, "near_atoms_in_HSE06_angstrom": {"start": {"H297": [-0.54, -0.96, 1.01], "O295": [-0.28, -0.19, 0.5], "H296": [-0.29, -0.48, -0.42], "O256": [1.06, 1.73, -1.38], "O272": [-1.38, 1.72, -1.35], "O253": [2.34, -0.41, -1.35], "C193": [-0.12, -0.42, -2.93], "O275": [-2.59, -0.45, -1.37], "O241": [1.21, -2.52, -1.45], "O287": [-1.29, -2.54, -1.33], "O246": [0.44, -3.21, 0.8], "O277": [-1.54, 0.16, 3.1], "C182": [1.12, 1.76, -2.77], "C174": [1.13, 0.31, -3.3], "C181": [-1.39, 1.76, -2.76], "C176": [-1.38, 0.3, -3.3], "C198": [2.39, -0.42, -2.76], "C172": [-0.11, -1.86, -3.32], "C192": [-2.63, -0.43, -2.77], "C190": [1.16, -2.58, -2.83], "C194": [-1.36, -2.59, -2.75], "C154": [1.14, 0.31, -4.84], "C156": [-1.38, 0.31, -4.84], "C152": [-0.12, -1.87, -4.85]}, "top, those over 0.1 Å from the start": {"H297": [0.0, 0.0, 0.0], "O295": [-0.13, -0.4, -1.19], "H296": [-0.9, -0.97, -1.02], "C193": [-0.12, -0.42, -2.82]}, "end, those over 0.1 Å from the start": {"H297": [-0.08, -0.59, 1.1], "O295": [-0.09, -0.4, -1.39], "H296": [-0.89, -0.84, -1.1], "C193": [-0.12, -0.41, -2.77]}}, "other_routes_in_r²SCAN": ["Its top lies 0.00 eV over the given one's.", "Its top lies 0.02 eV over the given one's.", "Its top lies 0.02 eV over the given one's."], "run_times": ["r²SCAN relaxation in our DFT code (294 atoms): 35 s on 16 vCPUs (AMD EPYC).", "r²SCAN single point with a search for lower states in our DFT code, 5 runs (293 to 296 atoms): 80 to 207 s each on 16 vCPUs (AMD EPYC, Intel Xeon).", "sketches of the reaction's routes from a model of springs: 5 s on 2 vCPUs (AMD EPYC).", "searches for saddles and their ends with a learned potential, and not DFT (296 atoms): 86 s on one shared H100.", "r²SCAN single point in our DFT code, 4 runs (296 atoms): 62 to 70 s each on 16 vCPUs (AMD EPYC, Intel Xeon, Intel Xeon 6975P-C).", "r²SCAN relaxation of a reaction's end in our DFT code, 9 runs (293 to 296 atoms): 73 to 390 s each on 16 vCPUs (AMD EPYC, Intel Xeon).", "r²SCAN elastic band in our DFT code, 4 runs (296 atoms): 1,195 to 3,795 s each on 16 vCPUs (AMD EPYC, Intel Xeon).", "HSE06 relaxation in our DFT code (294 atoms): 226 s on 16 vCPUs (AMD EPYC).", "HSE06 single point with a search for lower states in our DFT code (294 atoms): 32 s on one H200.", "HSE06 relaxation of a reaction's end in our DFT code, 2 runs (296 atoms): 531 to 580 s each on 16 vCPUs (Intel Xeon).", "HSE06 elastic band in our DFT code (296 atoms): 4,367 s on 32 vCPUs (AMD EPYC).", "HSE06 single point with a search for lower states in our DFT code, 4 runs (293 to 296 atoms): 35 to 37 s each on one H100.", "HSE06 relaxation of a reaction's end in our DFT code (293 atoms): 22 s on one H100.", "HISS single point with a search for lower states in our DFT code, 4 runs (293 to 296 atoms): 43 to 79 s each on one H100.", "HISS single point with a search for lower states in our DFT code (294 atoms): 50 s on one H200.", "RPBE single point with a search for lower states in our DFT code, 5 runs (293 to 296 atoms): 72 to 173 s each on 16 vCPUs (AMD EPYC, Intel Xeon).", "r²SCAN+rVV10 single point with a search for lower states in our DFT code, 5 runs (293 to 296 atoms): 108 to 219 s each on 16 vCPUs (AMD EPYC, Intel Xeon).", "LC-ωPBE single point with a search for lower states in our DFT code, 4 runs (293 to 296 atoms): 52 to 85 s each on one H100.", "LC-ωPBE single point with a search for lower states in our DFT code (294 atoms): 4,304 s on 16 vCPUs (AMD EPYC 9755).", "r²SCAN displacements of hydrogen in our DFT code, 3 runs (296 atoms): 193 to 452 s each on 16 vCPUs (AMD EPYC, Intel Xeon)."]}